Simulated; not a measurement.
{"formula": "ZrPdIn2", "space_group": "Cmcm", "property": "orbital make-up of the electronic states", "method": {"name": "r²SCAN, with Löwdin's projections of the states", "program": "our DFT code", "known_error": "In our tests on 61 crystals, our DFT code and VASP agreed within 0.05 eV on a centre and 1 point on a share nine times in ten, but another choice of orbitals often changes a share by 10 to 60% of itself, and typically moves a centre by 0.1 eV, or by 0.3 for an early metal's d and 0.7 for a metal's p."}, "notes": ["Our DFT code projects the states on free atoms' orbitals, made orthogonal by Löwdin's method, and our own script averages over energy, so counts and shares are approximate.", "A shell's centre is the mean energy of the middle 80% of its filled states, over all its element's atoms, and its marks are the means around their 10% and 90% points. Its count includes its share of the bonds, so a formally empty shell has one too.", "Energies are from the Fermi level, and states are counted down to −12 eV, or −17 for Zr 4d, In 5s and In 5p. A shell may have gaps between its marks, so its centre is a mean and needn't be a level. Weight in a distant band can pull a mark far out, and the centre too.", "Densities of states are of both spins, and are converged to about 5%, except beside narrow peaks and in dips. Those at the Fermi level are averaged over about 0.1 eV, so beside a steep edge they take in its tail.", "The rest of the states lies in shells that aren't named, such as most elements' outer s, or in no orbital, as between the atoms. Most metals' empty p shells aren't projected on, so their neighbours' counts and shares take in part of that weight.", "These states are calculated without spin–orbit coupling, which would split In 5p."], "values": {"filled_shells": {"Zr 4d": {"electrons_per_atom": 3.0, "centre_eV": -2.01, "lower_mark_eV": -5.5, "upper_mark_eV": -0.4}, "Pd 4d": {"electrons_per_atom": 9.3, "centre_eV": -3.81, "lower_mark_eV": -4.9, "upper_mark_eV": -2.5}, "In 5s": {"electrons_per_atom": 1.0, "centre_eV": -6.56, "lower_mark_eV": -8.9, "upper_mark_eV": -2.4}, "In 5p": {"electrons_per_atom": 2.3, "centre_eV": -3.32, "lower_mark_eV": -7.2, "upper_mark_eV": -1.0}}, "states_at_the_fermi_level_per_eV_per_atom": 0.61, "mean_states_per_eV_per_atom_in_ranges_from_the_fermi_level": {"−1.5 to 0 eV": 0.51, "−0.3 to 0 eV": 0.36, "0 to 0.3 eV": 0.68, "0 to 1.5 eV": 0.69}, "shares_at_the_fermi_level_percent": {"Zr 4d": 61, "In 5p": 18, "Pd 4d": 13, "In 5s": 4, "the rest": 4}, "states_at_the_fermi_level_per_eV_per_atom_of_its_element": {"Zr 4d": 1.47, "Pd 4d": 0.31, "In 5s": 0.052, "In 5p": 0.22}}, "structure": {"cell": {"a": 4.424, "b": 10.48, "c": 7}, "sites": [["Zr", "4c", 0, 0.0731, 0.25], ["Pd", "4c", 0, 0.7985, 0.25], ["In", "8f", 0, 0.3675, 0.0422]], "relaxed_in": "r²SCAN", "starting_structure": "a calculated one from the Alexandria database"}, "ground_state": {"method": "r²SCAN", "program": "our DFT code", "energy_above_hull_meV_per_atom": 81, "magnetic_order": "none"}, "notes_on_the_results": {"notes": ["Within 1.5 eV of the Fermi level the density of states, per eV and atom and averaged over about 0.1 eV, is highest (0.95) at +0.80 eV. Within 1.5 eV of the Fermi level it is lowest (0.21) at −0.35 eV."]}, "run_times": {"this_property": ["Our DFT code, r²SCAN single point with density of states (8 atoms, 405 k-points, 2,560-point k-mesh for the density of states): 35 s on 16 vCPUs (Intel Xeon)."]}}